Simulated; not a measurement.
{"formula": "KB3O5", "space_group": "C2/c", "property": "Seebeck coefficient against doping and temperature", "of": {"carriers": "holes"}, "method": {"name": "Boltzmann equation at a constant relaxation time, on r²SCAN's bands with spin–orbit coupling", "program": "The DFT code and BoltzTraP2 26.3.1", "known_error": "In our only tests with gaps over 1 eV in r²SCAN, on three oxides and TiCoSb, whose gaps reach 2.2 eV, it fell short of all 14 measured coefficients, typically by a third. Our checks add no k-points between the lines that a note describes, so a value can occasionally be off by several times what they show, above all where many bands cross near an edge, as in a supercell."}, "notes": ["Each mass is that of one parabolic band with as many holes and the same conductivity or Seebeck coefficient.", "The values without an axis are for grains of all orientations side by side. In so low a symmetry the axes are the conductivity's principal ones, which are found anew at each doping and temperature.", "While one sign of carrier conducts, the coefficient depends on how the relaxation time changes with energy, and not on its length. The second set of values has scattering in proportion to the density of states, which in doped crystals missed measurements by more, nearly always falling short, and sometimes had the wrong sign.", "Doping only moves the Fermi level in the static crystal's bands, which is crude at 10²¹ per cm³. Phonon drag and polarons are left out, and whether the crystal can be so doped or so heated isn't calculated.", "The remaining notes are on the crystal's structure and ground state.", "The gap in r²SCAN is typically 20 to 30% too narrow, by our tests."], "caution": "Some of these results are doubtful; see the notes after them.", "values": {"net_doping_per_cm3": [1e+18, 1e+19, 1e+20, 1e+21], "seebeck_coefficient_microvolt_per_K": {"300 K": [698, 500, 303, 121], "600 K": [761, 562, 364, 166], "900 K": [792, 593, 395, 196]}, "seebeck_coefficient_with_scattering_by_density_of_states_microvolt_per_K": {"300 K": [644, 446, 251, 85], "600 K": [728, 530, 332, 142], "900 K": [768, 570, 372, 176]}, "seebeck_coefficient_by_axis_microvolt_per_K": {"best conducting": {"300 K": [715, 517, 321, 137], "600 K": [768, 570, 371, 170], "900 K": [791, 592, 394, 192]}, "second": {"300 K": [661, 463, 265, 73], "600 K": [728, 530, 332, 138], "900 K": [776, 578, 380, 188]}, "third": {"300 K": [677, 479, 282, 93], "600 K": [760, 562, 364, 177], "900 K": [815, 616, 418, 227]}}, "conductivity_over_relaxation_time_1e18_per_ohm_m_s": {"300 K": [0.0051, 0.051, 0.5, 4.2], "600 K": [0.0035, 0.035, 0.35, 3.1], "900 K": [0.0027, 0.027, 0.26, 2.4]}, "conductivity_over_relaxation_time_by_axis_1e18_per_ohm_m_s": {"best conducting": {"300 K": [0.0097, 0.097, 0.97, 9.1], "600 K": [0.0076, 0.076, 0.76, 6.9], "900 K": [0.0058, 0.058, 0.57, 5.3]}, "second": {"300 K": [0.0035, 0.035, 0.33, 2.2], "600 K": [0.0018, 0.018, 0.17, 1.4], "900 K": [0.0012, 0.012, 0.12, 1.0]}, "third": {"300 K": [0.002, 0.019, 0.19, 1.4], "600 K": [0.0012, 0.012, 0.12, 1.0], "900 K": [0.00096, 0.0096, 0.095, 0.88]}}, "fermi_level_below_the_valence_band_top_eV": {"300 K": [-0.15, -0.09, -0.03, 0.05], "600 K": [-0.36, -0.24, -0.12, 0.02], "900 K": [-0.58, -0.4, -0.23, -0.03]}, "conductivity_mass_in_electron_masses": {"300 K": [5.6, 5.6, 5.7, 6.7], "600 K": [8.0, 8.0, 8.1, 9.1], "900 K": [11, 11, 11, 12]}, "seebeck_mass_in_electron_masses": {"300 K": [4.9, 4.9, 4.9, 4.6], "600 K": [4.0, 4.0, 3.9, 3.6], "900 K": [3.4, 3.4, 3.3, 3.1]}, "highest_power_factor_over_relaxation_time_1e10_W_per_m_K2_s": {"300 K": 6.9, "600 K": 8.8, "900 K": 9.1}, "doping_at_that_power_factor_per_cm3": {"300 K": 5e+20, "600 K": 8e+20, "900 K": 1e+21}, "seebeck_coefficient_at_that_power_factor_microvolt_per_K": {"300 K": 170, "600 K": 190, "900 K": 196}, "gap_of_these_bands_eV": 6.55}, "structure": {"cell": {"a": 9.624, "b": 8.777, "c": 9.083, "beta": 104.3}, "sites": [["K", "8f", 0.0796, 0.1622, 0.4426], ["B", "8f", 0.0762, 0.4584, 0.9358], ["B", "8f", 0.1738, 0.2426, 0.8178], ["B", "8f", 0.2078, 0.4981, 0.2394], ["O", "8f", 0.0811, 0.4857, 0.1013], ["O", "8f", 0.0867, 0.2981, 0.9052], ["O", "8f", 0.166, 0.4473, 0.3737], ["O", "8f", 0.1761, 0.0886, 0.7955], ["O", "8f", 0.2478, 0.1594, 0.247]], "relaxed_in": "r²SCAN", "starting_structure": "a calculated one from the Materials Project"}, "ground_state": {"method": "r²SCAN", "program": "dft", "energy_above_hull_meV_per_atom": 5, "magnetic_order": "none"}, "notes_on_the_results": {"notes": ["The holes are so heavy that they may hop rather than move in bands, which the calculation assumes.", "The bands have a gap of 6.55 eV, against a gap of 6.55 eV without spin–orbit coupling.", "Within 0.3 eV of their top, the valence bands have maxima at Γ (one valley).", "The sums count the calculated bands' states within 1.2 eV of the band edges, with BoltzTraP2's limit on the Fermi function's argument (fd._FD_XMAX) set to 60. For the second set, our script finds the mean squared velocity at each energy in bins of 0.005 meV, on up to eight randomly shifted k-meshes.", "BoltzTraP2 interpolated the bands from 472 k-points that symmetry leaves distinct, and misses further points near the edges by about 1 meV. The crystal's lattice planes lie up to 8.8 Å apart, so each k-point near a band edge was put on a line of 16 across the zone, at right angles to those planes. As a check, the sums were repeated with lines of half as many, and with a Fourier series that is smoother from one line to the next, each time with other random shifts. That changes the given tables of Seebeck coefficients and conductivities by 3% or less, with a coefficient's size taken as at least 86 μV/K and at most 500.", "The highest power factor is sought among the dopings of 10¹⁷ to 10²¹ per cm³ that give the coefficient the carriers' own sign, and leave the Fermi level within 0.5 eV of the gap. At 900 K it is still rising at one of those limits."]}, "run_times": {"this_property": ["r²SCAN+SOC single point with band energies, 2 runs (36 atoms, 30 k-points): 51 s (bands at 42 k-points) and 52 s (bands at 52 k-points) on 16 vCPUs (Intel Xeon).", "r²SCAN+SOC single point with band energies, 2 runs (36 atoms, 30 k-points, bands at 202 k-points): 4.4 to 6.0 min each on 16 vCPUs (Intel Xeon).", "BoltzTraP2, band interpolation and Boltzmann transport, 3 runs (36 atoms, 17 bands): from 18 s (472 irreducible k-points) to 21 s (240 irreducible k-points) on 4 vCPUs (AMD EPYC), summing to 59 s.", "BoltzTraP2, band interpolation and search for valleys (36 atoms, 17 bands, 74 irreducible k-points): 2 s on 4 vCPUs (AMD EPYC).", "Together these used 3.3 vCPU-hours."]}}